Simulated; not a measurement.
{"formula": "Fe2(SeO3)3", "space_group": "P6_3/m", "property": "relaxed structure and ground state", "method": {"name": "PBE+D3", "program": "dft", "in_general": "The crystal is relaxed with density functional theory in a plane-wave PAW code, using PBE+D3, with spin. That is PBE, a GGA functional, with the D3(BJ) correction for dispersion forces. DFT starts from a learned potential's guess (PET-MAD or PET-OMat) where that lies near the starting structure, and from the starting structure too where the guess goes far. A few collinear magnetic orders are tried wherever a moment survives, and the relaxation keeps the starting symmetry unless such an order lowers it. All this is at 0 K, for perfectly ordered crystals, without zero-point energy, spin–orbit coupling or a Hubbard U."}, "caution": "Some of these results are doubtful; see the notes after them.", "structure": {"cell": {"a": 7.904, "c": 7.422}, "sites": [["Fe", "4f", "1/3", "2/3", 0.0436], ["Se", "6h", 0.303, 0.0337, 0.25], ["O", "6h", 0.1161, 0.5225, 0.25], ["O", "12i", 0.1856, 0.7699, 0.5703]], "relaxed_in": "PBE+D3", "starting_structure": "a measured one from the Crystallography Open Database", "before_relaxation": {"space_group": "P6_3/m", "cell": {"a": 7.872, "c": 7.326}, "sites": [["Fe", "4f", "1/3", "2/3", 0.0461], ["Se", "6h", 0.3037, 0.0338, 0.25], ["O", "6h", 0.1197, 0.5204, 0.25], ["O", "12i", 0.1794, 0.7627, 0.5707]]}}, "values": {"volume_Å3_per_atom": 14.34, "density_g_per_cm3": 4.07, "formation_energy_eV_per_atom": -0.947, "band_gap_eV": 1.12, "least_direct_gap_eV": 1.16, "magnetic_order": "antiferromagnetic", "net_spin_moment_μB_per_formula_unit": 0.0, "largest_atomic_spin_moment_μB": 3.64}, "measured": ["Measured at an unlisted temperature: a = 7.872 Å and c = 7.326 Å (Kovrugin et al., The Journal of Physical Chemistry C, 2016; COD 1542288). The relaxed volume is 2.1% larger. In the measured cell, the relaxed fractional coordinates put every atom within 0.06 Å of its measured place."], "notes_on_the_results": {"notes": ["Relaxed Fe₂(SeO₃)₃: space group P6_3/m, 28 atoms in the primitive cell, 14.34 Å³ per atom, 4.07 g/cm³", "Neighbours: Fe has 6 O (3 at 1.92 and 3 at 2.15 Å) [FeO₆ octahedron, uneven bonds, angles 75 to 102°]. Se has 3 O (2 at 1.72 and 1 at 1.74 Å) [SeO₃ trigonal pyramid]. O1 has 1 Se at 1.74 Å and 2 Fe at 2.15 Å. O2 has 1 Se at 1.72 Å and 1 Fe at 1.92 Å (Se–O–Fe 142°). The shortest Fe–Fe distance is 3.06 Å.", "Formation energy: −0.947 eV per atom, from ferromagnetic bcc Fe (space group Im-3m), trigonal Se (space group P3_121) and O₂ molecules.", "D3's coefficients for Fe aren't steady in this crystal. As its lengths go from 85% to 102%, their change moves D3's energy by 36 meV per atom, by the program s-dftd3. In our tests of HSE06+D3, crystals in which it moved by over 8 meV per atom typically came out 2% larger in volume than in r²SCAN+rVV10, and others 3% smaller. So this cell and its energy may be false.", "Magnetism: antiferromagnetic, with no net moment. Spins are opposed in all of the Fe–Fe pairs at 3.06 Å and in all at 4.36 Å. The spins form alternating (111) layers, 1.7 Å apart. The moments within atomic spheres, whose radii are about 0.4 of each atom's shortest bond and so grow with it, are Fe ±3.64, O2 ±0.10 μB.", "This is the lowest state found from 12 collinear starts. On the structure relaxed from parallel spins, rougher runs with fewer k-points give the states these energies in meV per Fe, by the share of Fe–Fe pairs that are opposed: this order (all at 3.05 Å, all at 4.35 Å and none at 4.61 Å), −76; all at 3.05 Å, all at 4.35 Å and 1/3 at 4.61 Å, −70; all at 3.05 Å, all at 4.35 Å and 2/3 at 4.61 Å, −65; none at 3.05 Å, all at 4.35 Å and half at 4.61 Å, −61; parallel, 0. With each relaxed and with the full k-points, this state lies 78 meV per Fe below parallel spins. The list leaves out further states, from −60 up.", "Band gap (PBE+D3): 1.12 eV, indirect, from a point near k = (0.2, 0.2, 0.2) to Γ. The least direct gap is 1.16 eV, at a point near k = (0.11, 0.11, 0.17). Here k is in the reciprocal axes of the conventional cell."], "on_the_method": {"caveats": ["D3's coefficients for Fe aren't steady in this crystal. As its lengths go from 85% to 102%, their change moves D3's energy by 36 meV per atom, by the program s-dftd3. In our tests of HSE06+D3, crystals in which it moved by over 8 meV per atom typically came out 2% larger in volume than in r²SCAN+rVV10, and others 3% smaller. So this cell and its energy may be false.", "D3's coefficients change steeply with this crystal's size, which may have given it a false cell, energy, modulus or magnetic order."]}}, "run_times": {"this_calculation": ["The learned potential PET-OMat, first guess at the structure, which DFT may not use (28 atoms): 10 s on 4 vCPUs (AMD EPYC).", "PBE+D3 single point, 5 runs (28 atoms): from 24 s (4×4×4 k-mesh, light settings) to 65 s (4×4×4 k-mesh, spin-polarised, light settings) on 4 vCPUs (Intel Xeon), summing to 3.8 min.", "PBE+D3 single point, 11 runs (spin-polarised): from 10 s (28 atoms, 4×4×4 k-mesh, light settings) to 35 s (56 atoms, 32 k-points, light settings) on 16 vCPUs, summing to 4.0 min.", "PBE+D3 relaxation, 4 runs (28 atoms): from 13 s (3×3×3 k-mesh, spin-polarised, 7 steps) to 19 s (4×4×4 k-mesh, 9 steps) on 16 vCPUs (AMD EPYC), summing to 65 s.", "PBE+D3 single point with band energies, 2 runs (28 atoms, 5×5×5 k-mesh, spin-polarised): 23 s (bands at 85 k-points) and 32 s (bands at 58 k-points) on 16 vCPUs (AMD EPYC).", "s-dftd3, D3 dispersion energies at several volumes (28 atoms): 1 s on 4 vCPUs (Intel Xeon).", "Together these used 1.9 vCPU-hours."]}}